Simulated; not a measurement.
{"formula": "Ba6Mn5O15", "space_group": "R32", "property": "relaxed structure and formation energy", "method": {"name": "r²SCAN+U (U = 1.7 eV on Mn)", "program": "dft", "known_error": "On oxides and halides with a U in our tests, it missed measured formation enthalpies by 0.03 eV per atom and volumes by 1% on average. Its competing phases and elements may have used any of our builds. Put on one zero, their energies agreed within 0.13 meV per atom in nine of ten, but about one magnetic run in fifty ended in another state."}, "notes": ["A learned potential took the relaxation's first steps, and DFT finished it. No distortion of lower symmetry was looked for, except any that an order of spins or orbitals brings, so the crystal may be unstable against one.", "The hull is built from a list of measured and predicted phases of these elements, in the same method. Most of those were relaxed by a learned potential and then loosely by DFT, which in a few left the potential's cell as it was.", "The energies of the metals with a U, and of O₂, F₂ and Cl₂, each have a shift that is fitted to measured formation enthalpies.", "A label such as Ba1 counts that element's sites, in the structure's order.", "The formation energy is relative to bcc Ba, Mn's fitted energy and O₂'s fitted energy.", "Our list of phases has no other structure of this formula, so none was compared.", "Its gap is called direct or indirect in the zone of the magnetic cell, which is twice as large as the crystal's primitive cell and folds its bands.", "In our tests on oxides, the gap in r²SCAN with a U missed measured ones by 0.5 eV on average, and was about as often too wide as too narrow.", "r²SCAN+U can choose the wrong magnetic order, or give one to a crystal that really has none."], "structure": {"cell": {"a": 10.062, "c": 12.893}, "sites": [["Ba", "9d", 0.6467, 0, 0], ["Ba", "9e", 0.3325, 0, 0.5], ["Mn", "3a", 0, 0, 0], ["Mn", "6c", 0, 0, 0.2069], ["Mn", "6c", 0, 0, 0.4041], ["O", "9e", 0.8548, 0, 0.5], ["O", "18f", 0.007, 0.8532, 0.1257], ["O", "18f", 0.0072, 0.1516, 0.6861]], "relaxed_in": "r²SCAN+U (U = 1.7 eV on Mn)", "before_relaxation": {"source": "a guess, made by putting other elements into another crystal's structure, and relaxing or resizing it with learned potentials", "space_group": "R32", "cell": {"a": 10.059, "c": 12.876}, "sites": [["Ba", "9d", 0.6462, 0, 0], ["Ba", "9e", 0.3323, 0, 0.5], ["Mn", "3a", 0, 0, 0], ["Mn", "6c", 0, 0, 0.2063], ["Mn", "6c", 0, 0, 0.4037], ["O", "9e", 0.8547, 0, 0.5], ["O", "18f", 0.0033, 0.8517, 0.1253], ["O", "18f", 0.0058, 0.151, 0.6864]]}}, "values": {"formation_energy_eV_per_atom": -2.59, "energy_above_hull_meV_per_atom": 1, "band_gap_eV": 1.77, "gap_is_direct": false, "least_direct_gap_eV": 1.81, "density_g_per_cm3": 5.9, "volume_Å3_per_atom": 14.49, "magnetic_order": "antiferromagnetic", "kind_of_order_is_decided_in_this_method": true, "net_moment_μB_per_formula_unit": 0.0, "dimensions_of_bonding": 3, "is_polar": false, "nearest_neighbours_Å": {"Mn–O": 1.84, "Ba–O": 2.61}, "neighbours": {"Ba1": "10 O (8 at 2.61 to 2.85 and 2 at 3.20 Å)", "Ba2": "10 O at 2.66 to 3.03 Å", "Mn1": "6 O at 2.22 Å [distorted MnO₆ trigonal prism]", "Mn2": "6 O (3 at 1.84 and 3 at 2.03 Å) [MnO₆ octahedron, uneven bonds, angles 79 to 95°]", "Mn3": "6 O (3 at 1.89 and 3 at 1.91 Å) [MnO₆ octahedron, angles 83 to 97°]", "O1 and O3": "2 Mn at 1.89 to 2.03 Å (80 to 81° apart) and 4 Ba at 2.66 to 3.03 Å", "O2": "2 Mn at 1.84 and 2.22 Å (82° apart) and 4 Ba at 2.61 to 3.20 Å"}, "shortest_distances_of_other_pairs_Å": {"Mn–Mn": 2.47, "Ba–Mn": 3.38, "Ba–Ba": 3.81}, "lowest_mixture_of_other_formulas": [{"formula": "Ba4Mn3O10", "space_group": "Cmce", "share_of_atoms": 0.654, "formation_energy_eV_per_atom": -2.608, "structure_is_from": "the Materials Project"}, {"formula": "Ba2Mn2O5", "space_group": "Ama2", "share_of_atoms": 0.346, "formation_energy_eV_per_atom": -2.559, "structure_is_from": "our own calculations"}], "energy_above_that_mixture_meV_per_atom": 1}, "notes_on_the_results": {"notes": ["Through its 10 O, Ba1 shares faces with 8 Ba and 4 Mn, an edge with 1 Mn, and corners with 4 Ba and 6 Mn. Through its 10 O, Ba2 shares faces with 6 Ba and 4 Mn, edges with 2 Ba and 2 Mn, and corners with 6 Ba and 4 Mn. Through its 6 O, Mn1 shares faces with 2 Mn, edges with 9 Ba, and corners with 6 Ba. Through their 6 O, Mn2 and Mn3 each share faces with 6 Ba and 2 Mn, and corners with 6 Ba.", "The relaxed crystal is itself among the listed phases, one built by analogy with a form of Ba₆Ni₅O₁₅.", "Occupations of the d shells' natural orbitals, out of 1 for each spin, with U = 1.7 eV on Mn: Mn1, majority 0.99 × 4, 0.97 and minority 0.10 × 2, 0.04 × 3; Mn2, majority 0.99 × 3, 0.49 × 2 and minority 0.33 × 2, 0.15 × 2, 0.14; Mn3, majority 0.99 × 2, 0.98, 0.49 × 2 and minority 0.34 × 2, 0.15, 0.14 × 2."]}, "run_times": {"relaxation_and_ground_state": ["The learned potential PET-OMat, first guess at the structure, which DFT may not use (26 atoms): 12 s on 4 vCPUs (AMD EPYC).", "r²SCAN+U single point, 11 runs (26 atoms, 32 k-points, spin-polarised): from 22 s (light settings) to 35 s on 4 vCPUs (AMD EPYC), summing to 4.8 min.", "r²SCAN+U single point, 14 runs (spin-polarised): from 13 s (52 atoms, 16 k-points, light settings) to 59 s (52 atoms, 4×4×4 k-mesh) on 16 vCPUs (AMD EPYC), summing to 5.0 min.", "r²SCAN+U relaxation, 5 runs (spin-polarised, 6 steps): from 25 s (26 atoms, 32 k-points) to 45 s (52 atoms, 16 k-points) on 16 vCPUs (AMD EPYC), summing to 2.5 min.", "r²SCAN+U single point with band energies, 3 runs (52 atoms, 4×4×4 k-mesh, spin-polarised): from 49 s (bands at 7 k-points) to 83 s (bands at 19 k-points) on 16 vCPUs (AMD EPYC), summing to 3.2 min.", "Together these used 3.2 vCPU-hours."]}}